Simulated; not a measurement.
{"formula": "C8H14O12Zn", "space_group": "P-1", "property": "band gap", "method": {"name": "HSE06, without phonons or spin–orbit coupling, but for the values that name the coupling", "program": "dft", "known_error": "In our tests on crystals of molecules or rare-gas atoms, HSE06's gap was 2 to 4.6 eV narrower than our G₀W₀'s and 3.8 narrower than one measured band gap, though 0.3 above one edge of absorption."}, "notes": ["Coordinates of k are in the reciprocal axes of the conventional cell."], "values": {"band_gap_eV": 4.38, "gap_type": "indirect", "valence_top_at": "zone-boundary point k = (0.5, −0.5, 0)", "conduction_bottom_at": "Γ", "least_direct_gap_eV": 4.52, "least_direct_gap_at": "zone-boundary point k = (0, 0, 0.5)", "band_gap_with_spin_orbit_eV": 4.38}, "structure": {"cell": {"a": 5.057, "b": 7.168, "c": 8.992, "alpha": 106.27, "beta": 106.88, "gamma": 90.07}, "sites": [["Zn", "1a", 0, 0, 0], ["H", "2i", 0.2108, 0.7489, 0.2972], ["H", "2i", 0.2068, 0.3474, 0.0177], ["H", "2i", 0.2868, 0.3863, 0.5409], ["H", "2i", 0.3387, 0.7346, 0.0262], ["H", "2i", 0.294, 0.3143, 0.1912], ["H", "2i", 0.3565, 0.9151, 0.5756], ["H", "2i", 0.5168, 0.9295, 0.1358], ["C", "2i", 0.0267, 0.8261, 0.6551], ["C", "2i", 0.0811, 0.7261, 0.369], ["C", "2i", 0.1646, 0.4134, 0.7317], ["C", "2i", 0.1627, 0.8226, 0.5282], ["O", "2i", 0.146, 0.9401, 0.7947], ["O", "2i", 0.1933, 0.4856, 0.878], ["O", "2i", 0.1966, 0.2787, 0.3782], ["O", "2i", 0.2569, 0.2496, 0.0757], ["O", "2i", 0.3364, 0.8565, 0.1088], ["O", "2i", 0.3433, 0.4613, 0.6665]], "relaxed_in": "r²SCAN+rVV10", "starting_structure": "a measured one from the Crystallography Open Database"}, "ground_state": {"method": "r²SCAN+rVV10", "program": "dft", "energy_above_hull_meV_per_atom": 120, "band_gap_eV": 3.06, "magnetic_order": "none"}, "notes_on_the_results": {"notes": ["Spin–orbit coupling doesn't change the gap in r²SCAN on this structure, and so is taken not to change HSE06's.", "The remaining notes are on the crystal's structure and ground state.", "Its volume ends 7% smaller than in the measured structure from which it began. The calculation leaves out thermal and zero-point expansion."]}, "run_times": {"this_property": ["HSE06 single point with band energies (35 atoms, 24 k-points, bands at 4 k-points): 26 s on 16 vCPUs (Intel Xeon).", "r²SCAN single point, 2 runs (35 atoms): 4 s (45 k-points) and 22 s (144 k-points) on 16 vCPUs.", "r²SCAN single point with band energies, 2 runs (35 atoms, 45 k-points): 11 s (bands at 53 k-points) and 17 s (bands at 150 k-points) on 16 vCPUs (Intel Xeon).", "r²SCAN+SOC single point with band energies (35 atoms, 45 k-points, with a search for the band edges over many further k-points): 23 s on 16 vCPUs (Intel Xeon).", "Together these used 27 vCPU-minutes.", "Of these, the runs added for a study of the band edges with spin–orbit coupling (methods run: r²SCAN, r²SCAN+SOC) used 21 vCPU-minutes.", "A calculation may also rest on runs that weren't added for it."]}}